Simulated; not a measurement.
{"formula": "Pt8Al21", "space_group": "I4_1/a", "property": "surface energy and work function", "of": {"face": "(1 1 0)", "terminations": ["Al, with Pt at 0.85 Å, Al at 1.09 Å, 2 Al (out of 3 Al) at 1.26 Å and Pt at 1.50 Å beneath it as cut", "Al (out of 3 Al), with Al at 0.82 Å, PtAl at 1.13 Å and Al at 1.38 Å beneath it as cut"]}, "method": {"name": "r²SCAN on a slab", "program": "dft", "known_error": "In our r²SCAN tests, work functions were 0.2 eV too low on average and up to 0.7 (37 faces of 16 crystals), and five elements' mean surface energies within 21% of measurement; compounds' are untested."}, "notes": ["The surface stress is rough: in our test on one face of a metal, it went from 0.8 to 1.9 N/m with the mesh and the thickness.", "The cut isn't flat, but goes round some atoms.", "The cut breaks 32.7 Al–Al (2.65 to 3.28 Å) and 21.4 Pt–Al (2.54 to 3.10 Å) bonds per nm², for the two new faces together.", "The slab's two sides differ, so its energy and stress are their means, and any pair of numbers is in the order of the terminations.", "The slab is bare and stoichiometric. A learned potential (PET-OMat) chose its cut and starting positions, from which r²SCAN relaxed it, with its middle held. A reconstruction may have been missed, and no other thickness was tried.", "The values leave out spin–orbit coupling."], "structure": {"origin_choice": 2, "cell": {"a": 12.962, "c": 10.687}, "sites": [["Pt", "16f", 0.093, 0.119, 0.9704], ["Pt", "16f", 0.0984, 0.4648, 0.6671], ["Al", "4a", 0, 0.25, 0.125], ["Al", "16f", 0.0095, 0.4682, 0.1458], ["Al", "16f", 0.0531, 0.1599, 0.7242], ["Al", "16f", 0.0683, 0.1579, 0.3536], ["Al", "16f", 0.0885, 0.498, 0.4271], ["Al", "16f", 0.2094, 0.0307, 0.1502]], "relaxed_in": "r²SCAN", "starting_structure": "a calculated one from the Materials Project", "slab": {"atoms": 116, "thickness_A": 18.3, "surface_cell": {"a": 10.61, "b": 10.61, "gamma": 119.5}}}, "values": {"mean_surface_energy_J_per_m2": 1.52, "work_function_eV": [4.25, 4.32], "mean_tensile_surface_stress_averaged_over_directions_N_per_m": 1.3, "outer_atoms_move_out_from_slab_middle_A": [{"Al": -0.27}, {"Al": -0.28}]}, "ground_state": {"method": "r²SCAN", "program": "dft", "energy_above_hull_meV_per_atom": 0, "magnetic_order": "none"}, "notes_on_the_results": {"notes": ["Another cut of this face gives 1.51 J/m², as the mean of its two sides."]}, "run_times": {"this_property": ["The learned potential PET-OMat, first guess at the structure, which DFT may not use (58 atoms): 22 s on 4 vCPUs (Intel Xeon).", "The learned potential PET-OMat, screening and relaxations of candidate slabs, 8 runs: from 7 s (at most 112 atoms) to 8.7 min (at most 200 atoms, 12 faces) on 16 vCPUs, summing to 15 min.", "r²SCAN relaxation in a fixed cell, 6 runs (116 atoms, cell with vacuum): from 1.9 min (16 k-points, 5 steps) to 4.9 min (12 k-points, 14 steps) on 16 vCPUs (AMD EPYC), summing to 19 min.", "r²SCAN single point, 9 runs: from 2.3 min (116 atoms, 36 k-points, cell with vacuum) to 5.8 min (116 atoms, 30 k-points, cell with vacuum) on 16 vCPUs, summing to 30 min.", "Together these used 17 vCPU-hours.", "These runs were for 6 cuts of its faces together."]}}